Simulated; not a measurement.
{"formula": "LuCr4Al8", "space_group": "I4/mmm", "property": "surface energy and work function", "of": {"face": "(1 1 0)", "terminations": ["2 Cr, with 2 Al at 0.97 Å beneath it as cut", "2 Al, with 2 Al at 0.78 Å and LuCr2 at 2.20 Å beneath it as cut"]}, "method": {"name": "r²SCAN on a slab", "program": "dft", "known_error": "In our r²SCAN tests on four faces of Fe and Ni, work functions were 0.25 to 1.0 eV too low, and Fe's mean surface energy matched measurement; other magnets' are untested."}, "notes": ["The slab was started in the crystal's magnetic order, and no other was tried at the face.", "The surface stress is rough: in our test on one face of a metal, it went from 0.8 to 1.9 N/m with the mesh and the thickness.", "The moments are sizes, for each element's outermost atoms, however deep those lie. Each is within a sphere whose radius is about 0.4 of its atom's shortest bond, so a change in that bond at the face changes the value by that alone.", "The cut breaks 30.5 Al–Al (2.73 to 3.23 Å), 24.4 Cr–Al (2.60 to 2.73 Å) and 6.1 Lu–Cr (3.42 Å) bonds per nm², for the two new faces together.", "The slab's two sides differ, so its energy and stress are their means, and any pair of numbers is in the order of the terminations.", "The slab is bare and stoichiometric. A learned potential (PET-OMat) chose its cut and starting positions, from which r²SCAN relaxed it, with its middle held. A reconstruction may have been missed, and no other thickness was tried.", "The remaining notes are on the crystal's structure and ground state.", "r²SCAN puts the magnetic metals Cr, Fe and Co too low in energy beside many of their compounds, so one that has been made can seem unstable, most of all where that element is among its competing phases.", "r²SCAN can give a metal moments that are too large, or that the real one lacks, and can choose the wrong order."], "structure": {"cell": {"a": 8.958, "c": 5.175}, "sites": [["Lu", "2a", 0, 0, 0], ["Cr", "8f", 0.25, 0.25, 0.25], ["Al", "8i", 0.3475, 0, 0], ["Al", "8j", 0.2759, 0.5, 0]], "relaxed_in": "r²SCAN", "starting_structure": "a calculated one from the Materials Project", "slab": {"atoms": 52, "thickness_A": 12.7, "surface_cell": {"a": 5.17, "b": 12.67, "gamma": 90.0}}}, "values": {"mean_surface_energy_J_per_m2": 1.77, "work_function_eV": [4.1, 4.6], "mean_tensile_surface_stress_averaged_over_directions_N_per_m": 1.4, "outer_atoms_move_out_from_slab_middle_A": [{"Cr": -0.08}, {"Al": -0.01}], "moment_within_spheres_of_topmost_atoms_μB": [{"Cr": 3.38}, {"Cr": 2.77}], "their_moment_within_spheres_in_the_crystal_μB": [{"Cr": 2.84}, {"Cr": 2.84}]}, "ground_state": {"method": "r²SCAN", "program": "dft", "energy_above_hull_meV_per_atom": 8, "magnetic_order": "antiferromagnetic"}, "notes_on_the_results": {"notes": ["Another cut of this face gives 1.78 J/m²."]}, "run_times": {"this_property": ["The learned potential PET-OMat, first guess at the structure, which DFT may not use (26 atoms): 9 s on 4 vCPUs (AMD EPYC).", "The learned potential PET-OMat, screening and relaxations of candidate slabs, 4 runs: from 40 s (at most 96 atoms, 1 face) to 3.9 min (at most 173 atoms, 6 faces) on 16 vCPUs, summing to 8.2 min.", "r²SCAN relaxation in a fixed cell, 5 runs (spin-polarised, cell with vacuum): from 67 s (52 atoms, 21 k-points, 6 steps) to 4.8 min (78 atoms, 20 k-points, 5 steps) on 16 vCPUs (AMD EPYC), summing to 13 min.", "r²SCAN single point, 8 runs (spin-polarised): from 61 s (26 atoms, 616 k-points) to 5.2 min (78 atoms, 42 k-points, cell with vacuum) on 16 vCPUs (AMD EPYC), summing to 20 min.", "Together these used 11 vCPU-hours.", "These runs were for 5 cuts of its faces together."]}}